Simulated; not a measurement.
{"formula": "Ag2GaAlS4", "space_group": "I-4", "property": "point defect", "of": {"defect": "Si on Ga's site"}, "method": {"name": "HSE06 supercell at one k-point, with the atoms held where r²SCAN left them after a search in PBEsol, and corrected for its size", "program": "VASP 6.6.1, with our DFT code for the band gap and the permittivities, and pydefect 0.10.1 for the correction", "known_error": "Twenty donors' levels were 0.13 eV from measured ones on average, but the eight deeper than 0.1 eV were 0.3 off and the worst 1.2."}, "notes": ["Charges from +1 to −1 were calculated, in a supercell of 48 atoms whose images lie 10.5 Å apart. There, at one mean-value k-point, away from Γ, VASP relaxed nine defect structures with PBEsol, and then, with r²SCAN, the best at each charge that the defect held. A relaxation stops, often at its first step in the second functional, once it is predicted to gain under 4 meV more in the first or 8 meV in the second, and that gain is counted. One that runs out of steps may have up to 50 meV left. The size correction (after Kumagai and Oba) uses a static permittivity of 8.2 to 8.3 by axis.", "Only the nearest neighbours are listed, so longer bonds may be left out.", "The remaining notes are on the crystal's structure and ground state.", "r²SCAN puts Cu's and Ag's filled d levels too high, so such a compound's gap is typically 0.6 to 1.1 eV too narrow, and can close."], "caution": "Some of these results are doubtful; see the notes after them.", "values": {"host_band_gap_eV": 2.71, "stable_charges": [1, 0], "transition_levels": [{"charges": "+1/0", "above_valence_band_eV": 2.66, "below_conduction_band_eV": 0.04, "kind": "shallow donor"}]}, "structure": {"cell": {"a": 5.745, "c": 10.36}, "sites": [["Ag", "2a", 0, 0, 0], ["Ag", "2c", 0, 0.5, 0.25], ["Ga", "2b", 0, 0, 0.5], ["Al", "2d", 0, 0.5, 0.75], ["S", "8g", 0.2078, 0.2514, 0.6262]], "relaxed_in": "r²SCAN", "starting_structure": "a calculated one from the Open Quantum Materials Database"}, "ground_state": {"method": "r²SCAN", "program": "our DFT code", "energy_above_hull_meV_per_atom": 1, "magnetic_order": "none"}, "notes_on_the_results": {"notes": ["VASP then ran HSE06 on four of the defect's structures and on the perfect cell, with the atoms held. Those are the states that were stable in r²SCAN or might become so, and the hybrid hasn't tested any other charge. The valence-band top is the perfect cell's highest level, moved by r²SCAN's step from its k-point to the true top, and the gap of 2.7 eV is HSE06's by our DFT code.", "As the Fermi level rises through the gap, the defect's charge goes from +1 to 0. (+1/0) is shallow: no deeper state of its electron was found, and a hydrogen-like model with a calculated band mass of 0.22 free-electron masses binds it by roughly 0.045 eV. No negative state was found to be stable in the gap (though the crossing (+1/−1) lies only 0.01 eV inside the conduction band).", "Counting from the valence-band top, the study from r²SCAN's energies, in the same gap, has (+1/−1) at 2.62 eV.", "At a charge of +1, it has 4 S at 2.15 Å, where Ga had 4 S at 2.28 Å.", "A shallow level's depth isn't the hybrid's own, since the model takes its mass and permittivity from the study in r²SCAN. HSE06 often makes so wide a gap too narrow, by a few tenths of an eV or, in the widest, by over 2 eV, so levels may lie further from one edge or both than is given, and one just inside the true gap may be missed."]}, "run_times": {"this_property": ["Our DFT code, r²SCAN single point (8 atoms, 4×4×4 k-mesh): 5 s on 4 vCPUs (Intel Xeon 6975P-C).", "Our DFT code, HSE06 single point with band energies (8 atoms, 4×4×4 k-mesh, bands at 2 k-points): 46 s on 16 vCPUs (AMD EPYC).", "Our DFT code, r²SCAN single point with band energies (8 atoms, 5×5×5 k-mesh, bands at 4 k-points): 10 s on 4 vCPUs (AMD EPYC).", "Our DFT code, r²SCAN DFPT Γ-point phonons, permittivity and Born charges with their ground state (8 atoms, 5×5×5 k-mesh, further k-points of its own for the field's response): 37 s on 16 vCPUs (AMD EPYC).", "pydefect, finite-size charge corrections, 13 runs: 2 to 3 s each on 4 vCPUs, summing to 28 s.", "Its runs, timed or not, include those on the perfect crystal, and the semilocal search for the defect's structures."]}}